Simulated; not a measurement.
{"formula": "In2PaBr4Cl2", "space_group": "C2/m", "property": "electric field gradients and quadrupole couplings", "method": {"name": "r²SCAN+rVV10", "program": "dft", "known_error": "In our tests on 74 crystals, none a known magnet or with a U, 83 quadrupole couplings lay typically 10% from the measured ones, but small ones can be far off, and in four salts with nearly degenerate d orbitals Fe's Mössbauer splittings were mostly 1.6 to 3 times too large."}, "notes": ["The gradients are for atoms at rest. Vzz is the tensor's principal value of largest size. A coupling is the size of eQVzz/h, for the isotope's tabulated quadrupole moment Q (Stone, IAEA, INDC(NDS)-0833, 2021).", "Spin–orbit coupling is left out, which can move the gradients at and beside In and Pa. In our tests it moved some heavy elements' by next to nothing, and Bi's in Bi₂Se₃ by over half.", "The gradients are those of the magnetic state, whose order, uneven filling of the orbitals or slight distortion can give a site a gradient or an asymmetry that the structure's symmetry forbids. Where it makes a site's atoms differ, the largest is given. An NQR line leaves out the hyperfine field of that order, which would split it.", "The remaining notes are on the crystal's structure and ground state.", "Few compounds of Pa have been made, so a missing competing phase is likelier than usual.", "A partly filled 5f shell has several states in r²SCAN, and a calculation can end in one that is up to 0.1 eV per atom above the lowest, with another gap and another ranking of the magnetic orders.", "r²SCAN puts the filled 5f levels of protactinium too high and the empty ones too low, so the real gap may be much wider than r²SCAN's, as it was by 1.5 to 2 eV in our tests of three dioxides.", "With spin–orbit coupling a gap in r²SCAN+rVV10 is usually too narrow, so it needn't be nearer the real one than the gap without.", "r²SCAN+rVV10 can choose the wrong magnetic order, or give one to a crystal that really has none."], "caution": "The crystal's structure or ground state is in some doubt; see the notes after the results.", "structure": {"cell": {"a": 12.544, "b": 7.614, "c": 6.279, "beta": 96.66}, "sites": [["In", "4i", 0.3161, 0, 0.744], ["Pa", "2a", 0, 0, 0], ["Br", "8j", 0.1148, 0.2591, 0.8031], ["Cl", "4i", 0.1503, 0, 0.3228]], "relaxed_in": "r²SCAN+rVV10", "starting_structure": "a calculated one from the Alexandria database"}, "values": {"sites": {"In": {"Vzz_1e21_V_per_m2": -1.46, "asymmetry": 0.22, "isotope": "115In", "quadrupole_coupling_size_MHz": 27.3, "highest_NQR_line_MHz": 4.53}, "Pa": {"Vzz_1e21_V_per_m2": null}, "Br": {"Vzz_1e21_V_per_m2": -5.46, "asymmetry": 0.38, "isotope": "79Br", "quadrupole_coupling_size_MHz": 40.8, "highest_NQR_line_MHz": 20.9}, "Cl": {"Vzz_1e21_V_per_m2": 3.97, "asymmetry": 0.67, "Vzz_axis": "towards a neighbouring Pa", "isotope": "35Cl", "quadrupole_coupling_size_MHz": 7.85, "highest_NQR_line_MHz": 4.21}}}, "ground_state": {"method": "r²SCAN+rVV10", "program": "dft", "energy_above_hull_meV_per_atom": 22, "magnetic_order": "ferromagnetic", "kind_of_order_is_decided_in_this_method": false}, "notes_on_the_results": {"notes": ["In 10²¹ V/m², Vzz comes out as −17.4 (asymmetry 0.28) at Pa. That isn't given as a value, since the f shell may be partly filled, and this calculation can't be relied on for which of its orbitals are filled.", "By Löwdin's projections, Cl's p orbital along the axis of Vzz holds 1.71 electrons, and the two across it 1.82 each on average. These counts move charge from anions to cations, so they compare only between sites with like neighbours, and to about 0.03 electron. In our tests an imbalance of under 0.2 electron followed the gradient poorly.", "The remaining notes are on the crystal's structure and ground state.", "The crystal's relaxation moved far from the starting structure.", "The ground state's moments on protactinium are the spins alone, without the orbital moments that spin–orbit coupling brings. The real moments on protactinium, and their order, may be quite different, or they may vanish.", "The magnetic order is undecided, since the lowest states are too close to rank with confidence.", "The gap depends on the order: in r²SCAN+rVV10 and on the same k-points, another state, with opposed spins and no net moment, has a gap that is 0.07 eV wider."]}, "run_times": {"this_property": ["r²SCAN+rVV10 single point with electric field gradients (9 atoms, 144 k-points, spin-polarised): 34 s on 16 vCPUs (Intel Xeon).", "r²SCAN+rVV10 single point (9 atoms, 144 k-points, spin-polarised): 34 s on 16 vCPUs (Intel Xeon).", "Together these used 18 vCPU-minutes."]}}